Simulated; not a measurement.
{"formula": "Fe2TiSi", "space_group": "Fm-3m", "property": "self-trapping of a carrier as a small polaron", "of": {"carrier": "electron"}, "method": {"name": "r²SCAN supercell at one k-point, searched from several distortions in PBEsol, with the carrier's self-interaction avoided by taking its energy from an orbital of the distorted, neutral cell and its forces from a run with a twentieth of it", "program": "VASP 6.6.1, with our DFT code for the permittivities", "known_error": "In 34 cases in oxides and halides, of which only three were free holes, it agreed with measurement on whether a carrier traps itself."}, "notes": ["A starting distortion around a single atom was calculated for Fe, and for no other element. The ions of Fe are kept low-spin, and the method hasn't been tested on them.", "The remaining notes are on the crystal's structure and ground state.", "In an intermetallic compound, boride, carbide or silicide of a transition metal, the gap in r²SCAN can be too wide as well as too narrow."], "structure": {"cell": {"a": 5.644}, "sites": [["Fe", "8c", 0.25, 0.25, 0.25], ["Ti", "4a", 0, 0, 0], ["Si", "4b", 0.5, 0.5, 0.5]], "relaxed_in": "r²SCAN", "starting_structure": "a calculated one from the Materials Cloud three-dimensional crystals database, as copied in the data set Massive Atomic Diversity"}, "values": {"trapping_energy_eV": 0.0}, "ground_state": {"method": "r²SCAN", "program": "our DFT code", "energy_above_hull_meV_per_atom": 0, "magnetic_order": "none"}, "notes_on_the_results": {"notes": ["The supercell has 64 atoms, and its images lie 9.8 Å apart. In that cell, at one mean-value k-point, away from Γ, VASP relaxed two starting distortions with PBEsol, in which none bound the electron, and then the likeliest of them with r²SCAN. In r²SCAN, at that k-point, the undistorted cell's lowest empty orbital is 100% on Fe, counting only what lies within spheres about the atoms, which would miss much of it if it is s-like.", "No self-trapped electron was found. From the likeliest starting structure it spread too far to count as localised in both functionals, even when the forces that it exerts on the atoms were artificially increased. So the trapping energy is given as 0. A large polaron, wider than the cell, isn't ruled out."]}, "run_times": {"this_property": ["Our DFT code, r²SCAN single point (4 atoms, 6×6×6 k-mesh): 4 s on 4 vCPUs (AMD EPYC).", "Our DFT code, r²SCAN DFPT Γ-point phonons, permittivity and Born charges with their ground state (4 atoms, 8×8×8 k-mesh, further k-points of its own for the field's response): 17 s on 4 vCPUs (AMD EPYC)."]}}